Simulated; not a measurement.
{"formula": "Sr4SiAs4", "space_group": "P-43n", "property": "relaxed structure and formation energy", "method": {"name": "r²SCAN+rVV10", "program": "dft"}, "notes": ["A learned potential took the relaxation's first steps, and DFT finished it. No distortion of lower symmetry was looked for, except any that an order of spins or orbitals brings, so the crystal may be unstable against one.", "The hull is built from a list of measured and predicted phases of these elements, in the same method. Most of those were relaxed by a learned potential and then loosely by DFT, which in a few left the potential's cell as it was.", "A label such as Sr1 counts that element's sites, in the structure's order.", "Our list of phases has no other structure of this formula, so none was compared.", "The gap in r²SCAN+rVV10 is typically 20 to 30% too narrow, by our tests."], "structure": {"cell": {"a": 12.713}, "sites": [["Sr", "8e", 0.1447, 0.1447, 0.1447], ["Sr", "24i", 0.0963, 0.3556, 0.8678], ["Si", "2a", 0, 0, 0], ["Si", "6c", 0.25, 0.5, 0], ["As", "8e", 0.3922, 0.3922, 0.3922], ["As", "24i", 0.1059, 0.3517, 0.6166]], "relaxed_in": "r²SCAN+rVV10", "before_relaxation": {"source": "a calculated one from the Materials Project", "space_group": "P-43n", "cell": {"a": 12.779}, "sites": [["Sr", "8e", 0.1445, 0.1445, 0.1445], ["Sr", "24i", 0.0961, 0.3557, 0.8677], ["Si", "2a", 0, 0, 0], ["Si", "6c", 0.25, 0.5, 0], ["As", "8e", 0.3925, 0.3925, 0.3925], ["As", "24i", 0.1061, 0.3514, 0.616]]}}, "values": {"formation_energy_eV_per_atom": -1.237, "energy_above_hull_meV_per_atom": 0, "cohesive_energy_eV_per_atom": 4.0, "band_gap_eV": 1.41, "gap_is_direct": true, "least_direct_gap_eV": 1.41, "density_g_per_cm3": 4.39, "volume_Å3_per_atom": 28.54, "magnetic_order": "none", "dimensions_of_bonding": 3, "is_polar": false, "nearest_neighbours_Å": {"Si–As": 2.37, "Sr–As": 3.15, "Sr–Si": 3.16}, "neighbours": {"Sr1": "1 Si at 3.19 Å and 6 As (3 at 3.19 and 3 at 3.28 Å) [SrAs₆ octahedron, angles 73 to 98°]", "Sr2": "6 As at 3.15 to 3.28 Å and 1 Si at 3.16 Å [SrAs₆ octahedron, angles 72 to 101°]", "Si1": "4 As at 2.37 Å and 4 Sr at 3.19 Å [SiAs₄ tetrahedron]", "Si2": "4 As at 2.38 Å [SiAs₄ tetrahedron, angles 107 to 114°]", "As1": "1 Si at 2.37 Å and 6 Sr (3 at 3.17 and 3 at 3.28 Å)", "As2": "1 Si at 2.38 Å and 6 Sr at 3.15 to 3.28 Å"}, "lowest_mixture_of_other_formulas": [{"formula": "Sr5As4", "space_group": "Cmce", "share_of_atoms": 0.5, "formation_energy_eV_per_atom": -1.361, "structure_is_by_analogy": true}, {"formula": "Sr3Si2As4", "space_group": "C2/c", "share_of_atoms": 0.5, "formation_energy_eV_per_atom": -1.009, "structure_is_from": "the Materials Project"}], "energy_above_that_mixture_meV_per_atom": -51}, "notes_on_the_results": {"notes": ["Through its 6 As, each Sr shares a face with 1 Si, edges with 12 Sr, and corners with 6 Sr (Sr–As–Sr 162 to 166°) and 3 Si. Through its 4 As, each Si shares faces with 4 Sr, and corners with 12 Sr.", "The formation energy is relative to fcc Sr (ferromagnetic in r²SCAN+rVV10, unlike the real metal; the moments lower that metal by about 8 meV per Sr atom), diamond Si and grey As.", "The relaxed crystal is itself among the listed phases, one from the Materials Project, and the Materials Project or the COD lists a sample in its space group.", "No moments survive from a start with parallel spins.", "The band gap is direct, at Γ."], "on_the_method": {"known_error": "On compounds with a large volume per atom in our tests, it missed measured formation enthalpies by 0.06 eV per atom and volumes by 1.7% on average. Its competing phases and elements may have used any of our builds. Put on one zero, their energies agreed within 0.13 meV per atom in nine of ten, but about one magnetic run in fifty ended in another state."}}, "run_times": {"relaxation_and_ground_state": ["The learned potential PET-MAD, first guess at the structure, which DFT may not use (72 atoms): 10 s on 4 vCPUs (AMD EPYC).", "r²SCAN+rVV10 single point, 2 runs (72 atoms): 24 s (4 k-points, spin-polarised) and 37 s (3×3×3 k-mesh) on 16 vCPUs (AMD EPYC).", "r²SCAN+rVV10 relaxation (72 atoms, 4 k-points, 5 steps): 27 s on 16 vCPUs (AMD EPYC).", "r²SCAN+rVV10 single point with band energies, 3 runs (72 atoms, 4 k-points): from 29 s (bands at 2 k-points) to 34 s (bands at 6 k-points) on 16 vCPUs (AMD EPYC), summing to 96 s.", "Together these used 50 vCPU-minutes."]}}